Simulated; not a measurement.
{"formula": "MgMnAs", "space_group": "P4/nmm", "property": "relaxed structure and formation energy", "method": {"name": "r²SCAN", "program": "dft", "known_error": "On magnetic metals in our tests, it missed measured formation enthalpies by 0.08 eV per atom and volumes by 2% on average. Its competing phases and elements may have used any of our builds. Put on one zero, their energies agreed within 0.13 meV per atom in nine of ten, but about one magnetic run in fifty ended in another state."}, "notes": ["A learned potential took the relaxation's first steps, and DFT finished it. No distortion of lower symmetry was looked for, except any that an order of spins or orbitals brings, so the crystal may be unstable against one.", "The hull is built from a list of measured and predicted phases of these elements, in the same method. Most of those were relaxed by a learned potential and then loosely by DFT, which in a few left the potential's cell as it was.", "In our tests the cohesive energies of 22 transition metals missed by 0.4 eV per atom on average, and a compound carries its elements' errors in proportion.", "The states at the Fermi level are averaged over about 0.1 eV.", "Our list of phases has no other structure of this formula, so none was compared.", "r²SCAN can give a metal moments that are too large, or that the real one lacks, and can choose the wrong order.", "r²SCAN's large moments on Mn made several metals' volumes over 5% too large in our tests."], "caution": "Some of these results are doubtful; see the notes after them.", "structure": {"origin_choice": 2, "cell": {"a": 3.988, "c": 6.525}, "sites": [["Mg", "2c", 0.25, 0.25, 0.3318], ["Mn", "2a", 0.75, 0.25, 0], ["As", "2c", 0.25, 0.25, 0.7429]], "relaxed_in": "r²SCAN", "before_relaxation": {"source": "a calculated one from the Alexandria database", "space_group": "P4/nmm", "origin_choice": 2, "cell": {"a": 3.873, "c": 6.48}, "sites": [["Mg", "2c", 0.25, 0.25, 0.33], ["Mn", "2a", 0.75, 0.25, 0], ["As", "2c", 0.25, 0.25, 0.7502]]}}, "values": {"formation_energy_eV_per_atom": -0.491, "energy_above_hull_meV_per_atom": 72, "cohesive_energy_eV_per_atom": 3.09, "band_gap_eV": 0.0, "states_at_fermi_level_per_eV_per_atom": 0.44, "unenhanced_sommerfeld_coefficient_mJ_per_K2_per_mol_of_atoms": 1.04, "density_g_per_cm3": 4.93, "volume_Å3_per_atom": 17.3, "magnetic_order": "antiferromagnetic", "kind_of_order_is_decided_in_this_method": true, "net_moment_μB_per_formula_unit": 0.0, "dimensions_of_bonding": 3, "is_polar": false, "nearest_neighbours_Å": {"Mn–As": 2.61, "Mg–As": 2.68}, "neighbours": {"Mg": "5 As (1 at 2.68 and 4 at 2.86 Å) and 4 Mn at 2.94 Å", "Mn": "4 As at 2.61 Å, 4 Mn at 2.82 Å and 4 Mg at 2.94 Å [MnAs₄ tetrahedron, angles 100 to 114°]", "As": "4 Mn at 2.61 Å and 5 Mg (1 at 2.68 and 4 at 2.86 Å)"}, "shortest_distances_of_other_pairs_Å": {"Mg–Mg": 3.57}, "lowest_mixture_of_other_formulas": [{"formula": "Mg3As2", "space_group": "Ia-3", "share_of_atoms": 0.556, "formation_energy_eV_per_atom": -0.794, "structure_is_from": "the Materials Project"}, {"formula": "Mn3As", "space_group": "Cmcm", "share_of_atoms": 0.444, "formation_energy_eV_per_atom": -0.275, "structure_is_from": "the Materials Project"}], "energy_above_that_mixture_meV_per_atom": 72}, "notes_on_the_results": {"notes": ["Through its 5 As, Mg shares edges with 8 Mg and 4 Mn, and corners with 4 Mg (Mg–As–Mg 160°) and 12 Mn. Through its 4 As, Mn shares edges with 4 Mg and 4 Mn, and corners with 12 Mg and 4 Mn (Mn–As–Mn 100°).", "The formation energy is relative to hcp Mg, antiferromagnetic δ-Mn (lower in r²SCAN than its usual form) and black As (not its usual form).", "In its magnetic order, a distortion strains the crystal by up to 2.6% and shifts atoms by up to 0.07 Å, which is averaged out in the structure that is given."]}, "run_times": {"relaxation_and_ground_state": ["The learned potential PET-OMat, first guess at the structure, which DFT may not use (6 atoms): 9 s on 4 vCPUs (AMD EPYC).", "r²SCAN single point, 11 runs (spin-polarised): from 5 s (6 atoms, 100 k-points) to 26 s (6 atoms, 864 k-points) on 4 vCPUs (AMD EPYC), summing to 2.6 min.", "r²SCAN single point, 8 runs (spin-polarised): from 8 s (12 atoms, 144 k-points, light settings) to 21 s (12 atoms, 432 k-points) on 16 vCPUs (AMD EPYC), summing to 1.7 min.", "r²SCAN relaxation, 3 runs (spin-polarised): from 11 s (6 atoms, 384 k-points, 6 steps) to 25 s (12 atoms, 200 k-points, 8 steps) on 16 vCPUs (AMD EPYC), summing to 61 s.", "r²SCAN single point with band energies (12 atoms, 432 k-points, bands at 314 k-points, spin-polarised): 32 s on 16 vCPUs (AMD EPYC).", "Together these used 63 vCPU-minutes."]}}